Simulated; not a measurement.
{"formula": "Sr2Mg3Pd2", "space_group": "C2/m", "property": "plasma frequency and Fermi velocity", "method": {"name": "r²SCAN", "program": "The DFT code and BoltzTraP2 26.3.1", "known_error": "In our tests on 28 metals, its plasma frequencies missed the measured ones by 13% in the median and were mostly too high, most of all in the magnets Fe and FeSn, at 1.7 and 2.6 times the measured."}, "notes": ["BoltzTraP2 interpolated the bands from 6794 irreducible k-points. The sums over the Fermi surface are at 300 K, without spin–orbit coupling. The plasma frequency is Drude's, unscreened. All electrons are taken to have one mean free path λ, which isn't calculated. Correlations that make electrons heavier are left out."], "values": {"plasma_frequency_eV": 4.22, "rms_fermi_velocity_1e5_m_per_s": 5.72, "resistivity_times_mean_free_path_1e-16_ohm_m2": 17.0, "lowest_plasma_frequency_eV": 3.87, "highest_plasma_frequency_eV": 4.4, "resistivity_times_mean_free_path_along_best_axis_1e-16_ohm_m2": 15.5, "resistivity_times_mean_free_path_along_worst_axis_1e-16_ohm_m2": 19.7}, "structure": {"cell": {"a": 11.308, "b": 4.36, "c": 7.951, "beta": 115.82}, "sites": [["Sr", "4i", 0.3598, 0, 0.2211], ["Mg", "2a", 0, 0, 0], ["Mg", "4i", 0.1475, 0, 0.4323], ["Pd", "4i", 0.3642, 0, 0.7912]], "relaxed_in": "r²SCAN", "starting_structure": "a calculated one from the Alexandria database"}, "ground_state": {"method": "r²SCAN", "program": "dft", "energy_above_hull_meV_per_atom": 11, "magnetic_order": "none"}, "notes_on_the_results": {"notes": ["The plasma frequency is 4.40 eV at 15° from [101], 4.38 along b and 3.87 at 7° from [10−1], with a root mean square of 4.22. On their own k-mesh, these sums have 0.53 states per eV and atom at the Fermi level.", "The resistivity times λ is 15.5 × 10⁻¹⁶ Ω m² at 14° from [101], 16.5 along b and 19.7 at 8° from [10−1], with a harmonic mean of 17.0."]}, "run_times": {"this_property": ["r²SCAN single point with band energies, 13 runs (7 atoms, 288 k-points): from 11 s (bands at 357 k-points) to 26 s (bands at 1,698 k-points) on 16 vCPUs (AMD EPYC), summing to 3.9 min.", "BoltzTraP2, band interpolation and Boltzmann transport, 4 runs (7 atoms): from 6 s (5 bands, 128 irreducible k-points) to 28 s (5 bands, 2,360 irreducible k-points) on 4 vCPUs (AMD EPYC), summing to 50 s.", "BoltzTraP2, band interpolation and Boltzmann transport (7 atoms, 5 bands, 6,794 irreducible k-points): 3.9 min on 32 vCPUs (AMD EPYC).", "Together these used 3.2 vCPU-hours."]}}